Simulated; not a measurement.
{"film": "amorphous In–Ga oxide (In:Ga = 1:1)", "defect": "an oxygen vacancy", "method": "Plane-wave PAW DFT in VASP 6.6.1, with the potentials In_d, Ga_d_GW, Zn, O and H, at 450 eV, in a periodic amorphous cell of about 72 metal atoms, made self-consistent at the one k-point (¼, ¼, ¼). Each run begins with a rough one in PBEsol, which in a charged cell gives a BRMIX warning, as it starts from neutral atoms. Every run is a single point at a structure that r²SCAN relaxed in our DFT code, in a cell that a learned potential had quenched. A defect's structure is a minimum from a search about one site. It needn't be the lowest there, nor its charge the stable one. The cell has one defect for about 100 O, and a uniform background cancels any charge. Its O are matched to the perfect film's by the least movement, which also names any vacant site, and a distance from the defect is from the nearest of that site and its H. r²SCAN and LAK are meta-GGAs, and HSE06 is a screened hybrid. A quadrupole coupling, as NMR sees it, is C_Q = eQV_zz/h, where V_zz is the largest principal value in size of the electric field gradient at the nucleus, with the atoms at rest and no spin. η is that tensor's asymmetry, from 0 to 1, and near 1 the sign of C_Q means little. Q is 2.85783 for ²H, −25.58 for ¹⁷O, 772 for ¹¹⁵In, 107 for ⁷¹Ga and 122 for ⁶⁷Zn, in mb (Pyykkö, Mol. Phys. 116, 1328, 2018), the last good to 8%. The cores are frozen, so their polarisation is left out. The atoms described are any H, any hydroxyl's O, the nearest metal to any H on metal and, where electrons are trapped, the nearby metal or pair of metals whose spheres gain most s electrons in r²SCAN. Beside an H, those must also match the metals that hold the electrons in our DFT code. If that leaves no O or no metal, the most changed one is added, which is that within 4 Å whose 1s level the defect moves most, up or down. In, Ga and Zn count as bonded to O within 2.65, 2.35 and 2.5 Å, and to H within 2.45, 2.2 and 2.25, and H to O within 1.3.", "film's_making": "The film is modelled by 8 cubic, periodic and stoichiometric cells of 180 atoms, with no surface and no hydrogen of their own. A learned potential cooled each from a melt, at 10 K/ps from 1,900 to 700 K, at no pressure. r²SCAN relaxed the cells to zero pressure, though a cube keeps a shear stress of about 1 GPa, and aged them: it put a vacancy (neutral, and +2) or a proton at each O, or a hydride beside each metal atom, relaxed, undid that and relaxed again, and kept any form that was over 0.04 eV lower with no O–O or metal–metal bond. A wider search can still find lower ones. A sputtered or ALD film isn't made so, and its structure may differ.", "known_errors": "Against PySCF's r²SCAN with all electrons in 11 small molecules, the gradients at In, Ga and Zn were on average 10 to 12% too small with the usual potentials, and 2 to 4% with semicore ones, which free the next s and p shells. With either they were about 4% too small at O, and 3% too large at H. In four cells of amorphous InGaZnO₄, semicore potentials raised In's by 10%, Ga's by 9% and Zn's by 4%. No value here is corrected for that. In five defects' cells with the usual potentials, a cutoff of 600 eV or four k-points moved an element's in r²SCAN by under 1% on average. No larger cell was tried, and no second code has repeated a film.", "lab_check": "Against seven measured couplings of Zn, Ga and O in crystalline oxides and hydroxides, r²SCAN's median miss was 20%, which misses our bar of 15%, LAK's 20% and HSE06's 18%. r²SCAN's were 20 to 26% too small at three Ga, 43% at the one Zn, and up to 17% too large at three O. With semicore potentials, which we tried afterwards, its median miss was 18%. We found none at In or H, or in a film.", "series": "Quadrupole couplings: oxygen vacancies in amorphous In–Ga oxide (In:Ga = 1:1)", "cell": {"name": "cell 2, site 170", "atoms_with_no_defect": "In36 Ga36 O108", "side_Å": 13.21, "film's_density_g/cm³": 6.02}, "charge": "+2", "metals_about_the_vacant_site_in_the_perfect_film": "In2Ga", "atoms_within_4_Å_of_the_defect_or_described_below,_by_their_numbers_in_this_cell,_xyz_in_Å": "the vacant site: 0.00 0.00 0.00; O 89: 0.52 1.43 -1.48; In 11: 2.08 0.28 -0.72; In 30: -2.02 1.24 0.28; O 107: 1.24 -0.53 2.29; O 149: -1.96 -0.14 1.94; Ga 70: -0.53 -1.19 2.46; O 146: -0.98 -2.49 0.97; O 134: -2.76 -0.52 -0.52; O 140: -0.75 2.76 0.66; Ga 66: -0.61 0.88 -2.88; O 116: 2.70 -1.50 0.14; O 78: -0.73 -0.93 -2.99; Ga 45: 0.85 -1.85 -2.67; O 117: -2.15 1.63 -2.06; Ga 36: -2.76 -1.87 0.75; O 106: 2.29 -0.77 -2.54; O 81: 0.66 -3.18 -1.46; In 5: -0.02 3.52 -1.18; Ga 40: 2.52 -1.92 1.95; O 173: 3.40 1.60 0.07; Ga 58: 1.16 0.77 3.69", "about_this_form": ["The film doesn't go back once this defect is undone, so its changes include a lasting rearrangement."], "nuclei": [{"nucleus": "¹⁷O of atom 89", "is": "the most changed O within 4 Å", "neighbours_(and_how_many_O_each_metal_has)": "Ga at 1.89 Å (4 O), In at 2.08 Å (4 O), In at 2.18 Å (5 O)", "from_the_defect_Å": 2.12, "in_the_perfect_film": "Ga at 1.86 Å (4 O), In at 2.11 Å (5 O), In at 2.17 Å (5 O)", "moved_from_there_Å": 0.7, "in_the_perfect_film_in_r²SCAN": {"C_Q_MHz": 5.48, "η": 0.07}, "C_Q_MHz": {"r²SCAN": 5.53, "LAK": 5.12, "HSE06": 5.8}, "η": {"r²SCAN": 0.6, "LAK": 0.61, "HSE06": 0.6}}, {"nucleus": "¹¹⁵In of atom 11", "is": "the most changed metal within 4 Å", "neighbours": "O at 2.04, 2.07, 2.08 and 2.10 Å; nearest metal Ga at 3.14 Å", "from_the_defect_Å": 2.22, "in_the_perfect_film": "O at 2.05, 2.06, 2.13, 2.17 and 2.20 Å; nearest metal Ga at 3.07 Å", "moved_from_there_Å": 0.22, "in_the_perfect_film_in_r²SCAN": {"C_Q_MHz": -144, "η": 0.61}, "C_Q_MHz": {"r²SCAN": 394, "LAK": 386, "HSE06": 414}, "η": {"r²SCAN": 0.12, "LAK": 0.12, "HSE06": 0.12}}], "other_atoms_within_4_Å": {"columns": "the atom (and its neighbours), its distance from the defect in Å, C_Q in MHz in the perfect film in r²SCAN, the same here in r²SCAN, LAK and HSE06, and η here in r²SCAN", "rows": ["In 30 (5 O, was 6 O) 2.39 -349 -430 -426 -456 0.63", "O 107 (Ga3) 2.66 5.94 4.50 4.16 4.70 0.31", "O 149 (In2Ga2) 2.76 -2.04 -2.79 -2.67 -2.92 0.41", "Ga 70 (5 O, was 4 O) 2.78 11.2 -20.5 -20.5 -21.2 0.98", "O 146 (In2Ga2) 2.85 4.36 3.69 3.42 3.85 0.27", "O 134 (In2Ga) 2.85 -4.58 4.08 3.79 4.26 0.75", "O 140 (In2Ga) 2.94 5.91 6.01 5.49 6.34 0.36", "Ga 66 (4 O) 3.07 18.0 17.1 17.2 17.9 0.43", "O 116 (In2Ga) 3.09 4.81 5.39 5.11 5.59 0.46", "O 78 (InGa2) 3.22 4.93 4.54 4.23 4.74 0.20", "Ga 45 (4 O) 3.36 21.4 20.0 20.0 20.7 0.42", "O 117 (InGa2) 3.40 4.17 3.86 3.58 4.05 0.43", "Ga 36 (5 O) 3.42 -23.3 -18.3 -18.5 -18.9 0.64", "O 106 (In2Ga) 3.51 4.89 5.74 5.35 5.98 0.40", "O 81 (In2Ga) 3.56 5.23 5.09 4.77 5.27 0.40", "In 5 (5 O) 3.71 185 -185 -181 -195 0.18", "Ga 40 (4 O) 3.72 -19.5 18.9 18.9 19.5 0.85", "O 173 (In2Ga) 3.76 5.77 5.68 5.24 5.94 0.53", "Ga 58 (4 O) 3.95 12.4 17.6 17.7 18.2 0.38"]}, "run_times": ["r²SCAN ground state, with core levels and field gradients, in VASP, 2 runs (179 to 180 atoms): 407 to 757 s each on 16 vCPUs (AMD EPYC, Intel Xeon).", "LAK ground state, with core levels and field gradients, in VASP (179 atoms): 726 s on 16 vCPUs (Intel Xeon).", "HSE06 ground state, with core levels and field gradients, in VASP (179 atoms): 2,892 s on 16 vCPUs (Intel Xeon)."]}